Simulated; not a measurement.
{"formula": "LaPd3Ga2", "space_group": "P6/mmm", "property": "relaxed structure and formation energy", "method": {"name": "r²SCAN", "program": "dft", "known_error": "On alloys and other crystals with few anions or none in our tests, it missed measured formation enthalpies by 0.05 eV per atom and volumes by 1.5% on average. Its competing phases and elements may have used any of our builds. Put on one zero, their energies agreed within 0.13 meV per atom in nine of ten, but about one magnetic run in fifty ended in another state."}, "notes": ["A learned potential took the relaxation's first steps, and DFT finished it. No distortion of lower symmetry was looked for, except any that an order of spins or orbitals brings, so the crystal may be unstable against one.", "The hull is built from a list of measured and predicted phases of these elements, in the same method. Most of those were relaxed by a learned potential and then loosely by DFT, which in a few left the potential's cell as it was.", "In our tests the cohesive energies of 22 transition metals missed by 0.4 eV per atom on average, and a compound carries its elements' errors in proportion.", "The states at the Fermi level are averaged over about 0.1 eV.", "The formation energy is relative to double hcp La, fcc Pd (ferromagnetic in r²SCAN, unlike the real metal; the moments lower that metal by about 10 meV per Pd atom) and α-Ga."], "values": {"formation_energy_eV_per_atom": -0.836, "energy_above_hull_meV_per_atom": 9, "cohesive_energy_eV_per_atom": 4.49, "band_gap_eV": 0.0, "states_at_fermi_level_per_eV_per_atom": 0.46, "unenhanced_sommerfeld_coefficient_mJ_per_K2_per_mol_of_atoms": 1.08, "density_g_per_cm3": 9.04, "volume_Å3_per_atom": 18.29, "magnetic_order": "none", "dimensions_of_bonding": 3, "is_polar": false, "nearest_neighbours_Å": {"Pd–Ga": 2.58, "La–Ga": 3.25}, "neighbours": {"La": "6 Ga at 3.25 Å, 12 Pd at 3.45 Å and 2 La at 4.00 Å", "Pd": "4 Ga at 2.58 Å, 4 Pd at 2.81 Å and 4 La at 3.45 Å [icosahedron]", "Ga": "6 Pd at 2.58 Å, 3 Ga at 3.25 Å and 3 La at 3.25 Å"}, "lowest_mixture_of_other_formulas": [{"formula": "LaPd6Ga4", "space_group": "P-6m2", "share_of_atoms": 0.458, "formation_energy_eV_per_atom": -0.795, "structure_is_from": "Alexandria"}, {"formula": "LaPd2Ga", "space_group": "Pnma", "share_of_atoms": 0.333, "formation_energy_eV_per_atom": -0.898, "structure_is_from": "the Materials Project"}, {"formula": "LaPd2Ga2", "space_group": "P4/nmm", "share_of_atoms": 0.208, "formation_energy_eV_per_atom": -0.87, "structure_is_from": "the Materials Project"}], "energy_above_that_mixture_meV_per_atom": 9}, "structure": {"cell": {"a": 5.629, "c": 3.999}, "sites": [["La", "1a", 0, 0, 0], ["Pd", "3g", 0.5, 0, 0.5], ["Ga", "2c", "1/3", "2/3", 0]], "relaxed_in": "r²SCAN", "before_relaxation": {"source": "a calculated one from the Alexandria database", "space_group": "P6/mmm", "cell": {"a": 5.652, "c": 4.056}, "sites": [["La", "1a", 0, 0, 0], ["Pd", "3g", 0.5, 0, 0.5], ["Ga", "2c", "1/3", "2/3", 0]]}}, "notes_on_the_results": {"notes": ["Another structure of this formula, one built by analogy with a form of LaNi₃Ga₂, in space group P-62m, lies 3 meV per atom below the crystal, which counts as a tie, and its volume is about 2% larger.", "The relaxed crystal is itself among the listed phases, one built by analogy with a form of LaPt₃Ga₂.", "No lower state came from starting with parallel or opposed spins."]}, "run_times": {"relaxation_and_ground_state": ["The learned potential PET-MAD, first guess at the structure, which DFT may not use (6 atoms): 19 s on 4 vCPUs (AMD EPYC).", "r²SCAN single point, 10 runs: from 6 s (6 atoms, 432 k-points, light settings) to 14 s (6 atoms, 1,053 k-points) on 4 vCPUs (AMD EPYC), summing to 90 s.", "r²SCAN single point, 2 runs (12 atoms, spin-polarised, light settings): 10 s (240 k-points) and 13 s (216 k-points) on 16 vCPUs (AMD EPYC).", "r²SCAN relaxation (6 atoms, 490 k-points, 4 steps): 13 s on 4 vCPUs (AMD EPYC).", "r²SCAN single point with band energies (6 atoms, 490 k-points, bands at 185 k-points): 14 s on 4 vCPUs (AMD EPYC).", "Together these used 15 vCPU-minutes."]}}